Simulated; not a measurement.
{"series": "Core levels after adsorption of Sn(NMe2)4 on hydroxylated SiO₂", "what_changes": "its form and face", "about": "These values are gathered from the members' own records, and the series may have further members that aren't given here. A pair of members is compared in the methods that have both. The methods disagree on it if two put it in opposite orders, each by more than any stated margin, and it's otherwise too close to tell if one is within that margin. Signs are counted likewise. A percentage is null where the mean size is within the margin. Agreement between methods doesn't show that they're right.", "quantities": [{"quantity": "Sn 3d5/2 binding energy from the clean face's vacuum level, in eV", "methods_and_checks": ["Plane-wave PAW DFT in VASP 6.6.1, as the difference of total energies with and without a core hole, corrected on a surface for the hole's periodic images. Each functional takes the same structure, which r²SCAN+rVV10 in our DFT code relaxed, mostly from a learned potential's proposal. Each element's binding energies are tied to one measured line, so the functionals' agreement on their size shows little, and it's their changes between members that test them. The runs have a frozen core, and on our test molecules r²SCAN's 2p shifts of Al, Si, P and S were on average 6 to 7% larger than all-electron PySCF's, by up to 0.6 eV, and some metals' were off by as large a share or more. A small shift whose initial- and final-state parts nearly cancel can be off by a larger one. A member with unlike atoms of an element gives the sort that its note names. Unless the quantity names an element, that atom can be of another element from one member to the next, as the one that binds comes first. Outside metals each face has its own zero, its vacuum level, so a change of binding energy between faces includes that of their potentials, and spectra wouldn't show it as it stands. Members can differ in their site and coverage, and their own records have the known errors."], "members": [{"member": "α-cristobalite SiO₂(101) with 4.9 single silanols per nm²", "note": "3d5/2 of Sn in Sn(NMe2)4 (which has no bond to the surface), bonded to 4 N; its sort is unchecked against measurements", "r²SCAN": 492.76, "HSE06": 492.87, "PBEsol": 492.57}, {"member": "amorphous SiO₂ with 4.1 OH per nm²", "note": "3d5/2 of Sn in Sn(NMe2)4 (which has no bond to the surface), bonded to 4 N; its sort is unchecked against measurements", "r²SCAN": 492.4, "HSE06": 492.51, "PBEsol": 492.2}], "agreement": {"margin": 0.1, "all methods": {"on_each_member's_sign": {"agree": 2, "disagree": 0}, "on_each_pair's_order": {"agree": 1, "disagree": 0}}, "HSE06 against r²SCAN": {"on_each_member's_sign": {"agree": 2, "disagree": 0}, "on_each_pair's_order": {"agree": 1, "disagree": 0}, "mean_difference": 0.11, "mean_absolute_difference_as_percent_of_the_mean_size": 0.0, "mean_absolute_difference_in_changes_between_members_as_percent_of_their_mean_size": 0.0}, "PBEsol against r²SCAN": {"on_each_member's_sign": {"agree": 2, "disagree": 0}, "on_each_pair's_order": {"agree": 1, "disagree": 0}, "mean_difference": -0.195, "mean_absolute_difference_as_percent_of_the_mean_size": 0.0, "mean_absolute_difference_in_changes_between_members_as_percent_of_their_mean_size": 2.8}}}, {"quantity": "shift from free Sn(NMe2)4's Sn bonded to 4 N, in eV", "methods_and_checks": ["Plane-wave PAW DFT in VASP 6.6.1, as the difference of total energies with and without a core hole, corrected on a surface for the hole's periodic images. Each functional takes the same structure, which r²SCAN+rVV10 in our DFT code relaxed, mostly from a learned potential's proposal. Each element's binding energies are tied to one measured line, so the functionals' agreement on their size shows little, and it's their changes between members that test them. The runs have a frozen core, and on our test molecules r²SCAN's 2p shifts of Al, Si, P and S were on average 6 to 7% larger than all-electron PySCF's, by up to 0.6 eV, and some metals' were off by as large a share or more. A small shift whose initial- and final-state parts nearly cancel can be off by a larger one. A member with unlike atoms of an element gives the sort that its note names. Unless the quantity names an element, that atom can be of another element from one member to the next, as the one that binds comes first. Outside metals each face has its own zero, its vacuum level, so a change of binding energy between faces includes that of their potentials, and spectra wouldn't show it as it stands. Members can differ in their site and coverage, and their own records have the known errors."], "members": [{"member": "α-cristobalite SiO₂(101) with 4.9 single silanols per nm²", "note": "3d5/2 of Sn in Sn(NMe2)4 (which has no bond to the surface), bonded to 4 N; counted from free Sn(NMe2)4's Sn bonded to 4 N; its sort is unchecked against measurements", "r²SCAN": 1.28, "HSE06": 1.28, "PBEsol": 1.24}, {"member": "amorphous SiO₂ with 4.1 OH per nm²", "note": "3d5/2 of Sn in Sn(NMe2)4 (which has no bond to the surface), bonded to 4 N; counted from free Sn(NMe2)4's Sn bonded to 4 N; its sort is unchecked against measurements", "r²SCAN": 0.92, "HSE06": 0.93, "PBEsol": 0.87}], "agreement": {"margin": 0.1, "all methods": {"on_each_member's_sign": {"agree": 2, "disagree": 0}, "on_each_pair's_order": {"agree": 1, "disagree": 0}}, "HSE06 against r²SCAN": {"on_each_member's_sign": {"agree": 2, "disagree": 0}, "on_each_pair's_order": {"agree": 1, "disagree": 0}, "mean_difference": 0.005, "mean_absolute_difference_as_percent_of_the_mean_size": 0.5, "mean_absolute_difference_in_changes_between_members_as_percent_of_their_mean_size": 2.8}, "PBEsol against r²SCAN": {"on_each_member's_sign": {"agree": 2, "disagree": 0}, "on_each_pair's_order": {"agree": 1, "disagree": 0}, "mean_difference": -0.045, "mean_absolute_difference_as_percent_of_the_mean_size": 4.1, "mean_absolute_difference_in_changes_between_members_as_percent_of_their_mean_size": 2.8}}}, {"quantity": "N 1s binding energy from the clean face's vacuum level, in eV", "methods_and_checks": ["Plane-wave PAW DFT in VASP 6.6.1, as the difference of total energies with and without a core hole, corrected on a surface for the hole's periodic images. Each functional takes the same structure, which r²SCAN+rVV10 in our DFT code relaxed, mostly from a learned potential's proposal. Each element's binding energies are tied to one measured line, so the functionals' agreement on their size shows little, and it's their changes between members that test them. The runs have a frozen core, and on our test molecules r²SCAN's 2p shifts of Al, Si, P and S were on average 6 to 7% larger than all-electron PySCF's, by up to 0.6 eV, and some metals' were off by as large a share or more. A small shift whose initial- and final-state parts nearly cancel can be off by a larger one. A member with unlike atoms of an element gives the sort that its note names. Unless the quantity names an element, that atom can be of another element from one member to the next, as the one that binds comes first. Outside metals each face has its own zero, its vacuum level, so a change of binding energy between faces includes that of their potentials, and spectra wouldn't show it as it stands. Members can differ in their site and coverage, and their own records have the known errors."], "members": [{"member": "α-cristobalite SiO₂(101) with 4.9 single silanols per nm²", "note": "1s of N in Sn(NMe2)4 (which has no bond to the surface), bonded to 2 C and Sn; the mean of 1 at 404.26 and 3 at 404.56 in r²SCAN; its sort is unchecked against measurements", "r²SCAN": 404.49, "HSE06": 404.57, "PBEsol": 404.62}, {"member": "amorphous SiO₂ with 4.1 OH per nm²", "note": "1s of N in Sn(NMe2)4 (which has no bond to the surface), bonded to 2 C and Sn; the mean of 3 at 404.08 and 1 at 404.73 in r²SCAN; its sort is unchecked against measurements", "r²SCAN": 404.24, "HSE06": 404.32, "PBEsol": 404.37}], "agreement": {"margin": 0.1, "all methods": {"on_each_member's_sign": {"agree": 2, "disagree": 0}, "on_each_pair's_order": {"agree": 1, "disagree": 0}}, "HSE06 against r²SCAN": {"on_each_member's_sign": {"agree": 2, "disagree": 0}, "on_each_pair's_order": {"agree": 1, "disagree": 0}, "mean_difference": 0.08, "mean_absolute_difference_as_percent_of_the_mean_size": 0.0, "mean_absolute_difference_in_changes_between_members_as_percent_of_their_mean_size": 0.0}, "PBEsol against r²SCAN": {"on_each_member's_sign": {"agree": 2, "disagree": 0}, "on_each_pair's_order": {"agree": 1, "disagree": 0}, "mean_difference": 0.13, "mean_absolute_difference_as_percent_of_the_mean_size": 0.0, "mean_absolute_difference_in_changes_between_members_as_percent_of_their_mean_size": 0.0}}}, {"quantity": "shift from free Sn(NMe2)4's N bonded to 2 C and Sn, in eV", "methods_and_checks": ["Plane-wave PAW DFT in VASP 6.6.1, as the difference of total energies with and without a core hole, corrected on a surface for the hole's periodic images. Each functional takes the same structure, which r²SCAN+rVV10 in our DFT code relaxed, mostly from a learned potential's proposal. Each element's binding energies are tied to one measured line, so the functionals' agreement on their size shows little, and it's their changes between members that test them. The runs have a frozen core, and on our test molecules r²SCAN's 2p shifts of Al, Si, P and S were on average 6 to 7% larger than all-electron PySCF's, by up to 0.6 eV, and some metals' were off by as large a share or more. A small shift whose initial- and final-state parts nearly cancel can be off by a larger one. A member with unlike atoms of an element gives the sort that its note names. Unless the quantity names an element, that atom can be of another element from one member to the next, as the one that binds comes first. Outside metals each face has its own zero, its vacuum level, so a change of binding energy between faces includes that of their potentials, and spectra wouldn't show it as it stands. Members can differ in their site and coverage, and their own records have the known errors."], "members": [{"member": "α-cristobalite SiO₂(101) with 4.9 single silanols per nm²", "note": "1s of N in Sn(NMe2)4 (which has no bond to the surface), bonded to 2 C and Sn; the mean of 1 at 0.88 and 3 at 1.18 in r²SCAN; counted from free Sn(NMe2)4's N bonded to 2 C and Sn; its sort is unchecked against measurements", "r²SCAN": 1.11, "HSE06": 1.13, "PBEsol": 1.07}, {"member": "amorphous SiO₂ with 4.1 OH per nm²", "note": "1s of N in Sn(NMe2)4 (which has no bond to the surface), bonded to 2 C and Sn; the mean of 3 at 0.70 and 1 at 1.35 in r²SCAN; counted from free Sn(NMe2)4's N bonded to 2 C and Sn; its sort is unchecked against measurements", "r²SCAN": 0.87, "HSE06": 0.87, "PBEsol": 0.82}], "agreement": {"margin": 0.1, "all methods": {"on_each_member's_sign": {"agree": 2, "disagree": 0}, "on_each_pair's_order": {"agree": 1, "disagree": 0}}, "HSE06 against r²SCAN": {"on_each_member's_sign": {"agree": 2, "disagree": 0}, "on_each_pair's_order": {"agree": 1, "disagree": 0}, "mean_difference": 0.01, "mean_absolute_difference_as_percent_of_the_mean_size": 1.0, "mean_absolute_difference_in_changes_between_members_as_percent_of_their_mean_size": 8.3}, "PBEsol against r²SCAN": {"on_each_member's_sign": {"agree": 2, "disagree": 0}, "on_each_pair's_order": {"agree": 1, "disagree": 0}, "mean_difference": -0.045, "mean_absolute_difference_as_percent_of_the_mean_size": 4.5, "mean_absolute_difference_in_changes_between_members_as_percent_of_their_mean_size": 4.2}}}, {"quantity": "C 1s binding energy from the clean face's vacuum level, in eV", "methods_and_checks": ["Plane-wave PAW DFT in VASP 6.6.1, as the difference of total energies with and without a core hole, corrected on a surface for the hole's periodic images. Each functional takes the same structure, which r²SCAN+rVV10 in our DFT code relaxed, mostly from a learned potential's proposal. Each element's binding energies are tied to one measured line, so the functionals' agreement on their size shows little, and it's their changes between members that test them. The runs have a frozen core, and on our test molecules r²SCAN's 2p shifts of Al, Si, P and S were on average 6 to 7% larger than all-electron PySCF's, by up to 0.6 eV, and some metals' were off by as large a share or more. A small shift whose initial- and final-state parts nearly cancel can be off by a larger one. A member with unlike atoms of an element gives the sort that its note names. Unless the quantity names an element, that atom can be of another element from one member to the next, as the one that binds comes first. Outside metals each face has its own zero, its vacuum level, so a change of binding energy between faces includes that of their potentials, and spectra wouldn't show it as it stands. Members can differ in their site and coverage, and their own records have the known errors."], "members": [{"member": "α-cristobalite SiO₂(101) with 4.9 single silanols per nm²", "note": "1s of C in Sn(NMe2)4 (which has no bond to the surface), bonded to 3 H and N; its sort is unchecked against measurements", "r²SCAN": 291.69, "HSE06": 291.71, "PBEsol": 291.64}, {"member": "amorphous SiO₂ with 4.1 OH per nm²", "note": "1s of C in Sn(NMe2)4 (which has no bond to the surface), bonded to 3 H and N; its sort is unchecked against measurements", "r²SCAN": 291.55, "HSE06": 291.57, "PBEsol": 291.49}], "agreement": {"margin": 0.1, "all methods": {"on_each_member's_sign": {"agree": 2, "disagree": 0}, "on_each_pair's_order": {"agree": 1, "disagree": 0}}, "HSE06 against r²SCAN": {"on_each_member's_sign": {"agree": 2, "disagree": 0}, "on_each_pair's_order": {"agree": 1, "disagree": 0}, "mean_difference": 0.02, "mean_absolute_difference_as_percent_of_the_mean_size": 0.0, "mean_absolute_difference_in_changes_between_members_as_percent_of_their_mean_size": 0.0}, "PBEsol against r²SCAN": {"on_each_member's_sign": {"agree": 2, "disagree": 0}, "on_each_pair's_order": {"agree": 1, "disagree": 0}, "mean_difference": -0.055, "mean_absolute_difference_as_percent_of_the_mean_size": 0.0, "mean_absolute_difference_in_changes_between_members_as_percent_of_their_mean_size": 7.1}}}, {"quantity": "shift from free Sn(NMe2)4's C bonded to 3 H and N, in eV", "methods_and_checks": ["Plane-wave PAW DFT in VASP 6.6.1, as the difference of total energies with and without a core hole, corrected on a surface for the hole's periodic images. Each functional takes the same structure, which r²SCAN+rVV10 in our DFT code relaxed, mostly from a learned potential's proposal. Each element's binding energies are tied to one measured line, so the functionals' agreement on their size shows little, and it's their changes between members that test them. The runs have a frozen core, and on our test molecules r²SCAN's 2p shifts of Al, Si, P and S were on average 6 to 7% larger than all-electron PySCF's, by up to 0.6 eV, and some metals' were off by as large a share or more. A small shift whose initial- and final-state parts nearly cancel can be off by a larger one. A member with unlike atoms of an element gives the sort that its note names. Unless the quantity names an element, that atom can be of another element from one member to the next, as the one that binds comes first. Outside metals each face has its own zero, its vacuum level, so a change of binding energy between faces includes that of their potentials, and spectra wouldn't show it as it stands. Members can differ in their site and coverage, and their own records have the known errors."], "members": [{"member": "α-cristobalite SiO₂(101) with 4.9 single silanols per nm²", "note": "1s of C in Sn(NMe2)4 (which has no bond to the surface), bonded to 3 H and N; counted from free Sn(NMe2)4's C bonded to 3 H and N; its sort is unchecked against measurements", "r²SCAN": 0.72, "HSE06": 0.73, "PBEsol": 0.7}, {"member": "amorphous SiO₂ with 4.1 OH per nm²", "note": "1s of C in Sn(NMe2)4 (which has no bond to the surface), bonded to 3 H and N; counted from free Sn(NMe2)4's C bonded to 3 H and N; its sort is unchecked against measurements", "r²SCAN": 0.58, "HSE06": 0.59, "PBEsol": 0.55}], "agreement": {"margin": 0.1, "all methods": {"on_each_member's_sign": {"agree": 2, "disagree": 0}, "on_each_pair's_order": {"agree": 1, "disagree": 0}}, "HSE06 against r²SCAN": {"on_each_member's_sign": {"agree": 2, "disagree": 0}, "on_each_pair's_order": {"agree": 1, "disagree": 0}, "mean_difference": 0.01, "mean_absolute_difference_as_percent_of_the_mean_size": 1.5, "mean_absolute_difference_in_changes_between_members_as_percent_of_their_mean_size": 0.0}, "PBEsol against r²SCAN": {"on_each_member's_sign": {"agree": 2, "disagree": 0}, "on_each_pair's_order": {"agree": 1, "disagree": 0}, "mean_difference": -0.025, "mean_absolute_difference_as_percent_of_the_mean_size": 3.8, "mean_absolute_difference_in_changes_between_members_as_percent_of_their_mean_size": 7.1}}}]}